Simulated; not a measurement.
{"series": "Loss of triaz from M(triaz) as a radical, in the gas", "what_changes": "the central atom, M", "about": "These values are gathered from the members' own records, and the series may have further members that aren't given here. A pair of members is compared in the methods that have both. The methods disagree on it if two put it in opposite orders, each by more than any stated margin, and it's otherwise too close to tell if one is within that margin. Signs are counted likewise. A percentage is null where the mean size is within the margin. Agreement between methods doesn't show that they're right.", "quantities": [{"quantity": "the reaction's enthalpy at 298 K, in kJ/mol", "methods_and_checks": [{"for": ["Li(triaz)", "Ga(triaz)", "In(triaz)"], "about": "Single points, in Gaussian bases, on PBE0-D3(BJ) structures, with shared vibrational and spin–orbit terms. CCSD(T) is in a triple-zeta basis, with MP2's correction to quadruple zeta. A member may never have been made. The check that follows covers only the members that are marked as within it. On 36 measured main-group bond enthalpies (nearly all to H, halogens or alkyls, and none of them to Ga or In), ωB97M-V is off by a mean of 10 kJ/mol (3.1%), and passes the marks that were set beforehand."}, {"for": ["Cu(triaz)"], "about": "Single points, in Gaussian bases, on PBE0-D3(BJ) structures, with shared vibrational and spin–orbit terms. CCSD(T) is in a triple-zeta basis, with MP2's correction to quadruple zeta. A member may never have been made. The check that follows covers only the members that are marked as within it. On 30 measured transition metals' bond enthalpies (nearly all to F, Cl or methyl, and none of them to Zr or Hf), ωB97M-V is off by a mean of 18 kJ/mol (4.8%), and passes the marks that were set beforehand."}], "members": [{"member": "Li(triaz)", "note": "The DFT code warned of triaz in CCSD(T) (reference not lowest), so that method's value is less sure.", "ωB97M-V": 373.7, "PBE0-D3(BJ)": 342.0, "r²SCAN-D4": 335.3, "ωB97M(2)": 366.0, "CCSD(T)": 371.6}, {"member": "Cu(triaz)", "note": "The DFT code warned of Cu in CCSD(T) (reference not lowest), so that method's value is less sure. The DFT code warned of triaz in CCSD(T) (reference not lowest), so that method's value is less sure.", "ωB97M-V": 267.4, "PBE0-D3(BJ)": 241.3, "r²SCAN-D4": 252.2, "ωB97M(2)": 278.8, "CCSD(T)": 288.6}, {"member": "Ga(triaz)", "note": "The DFT code warned of triaz in CCSD(T) (reference not lowest), so that method's value is less sure.", "ωB97M-V": 332.4, "PBE0-D3(BJ)": 318.4, "r²SCAN-D4": 311.9, "ωB97M(2)": 341.0, "CCSD(T)": 337.6}, {"member": "In(triaz)", "note": "In has a degenerate ground state, whose spin–orbit lowering (about 19 kJ/mol to first order) is treated only roughly, and may be missed in part or wholly. Every method shares that error. The DFT code warned of triaz in CCSD(T) (reference not lowest), so that method's value is less sure.", "ωB97M-V": 301.2, "PBE0-D3(BJ)": 285.6, "r²SCAN-D4": 278.4, "ωB97M(2)": 308.2, "CCSD(T)": 305.1}], "agreement": {"margin": 4.0, "all methods": {"on_each_member's_sign": {"agree": 4, "disagree": 0}, "on_each_pair's_order": {"agree": 6, "disagree": 0}}, "PBE0-D3(BJ) against ωB97M-V": {"on_each_member's_sign": {"agree": 4, "disagree": 0}, "on_each_pair's_order": {"agree": 6, "disagree": 0}, "mean_difference": -21.8, "mean_absolute_difference_as_percent_of_the_mean_size": 6.9, "mean_absolute_difference_in_changes_between_members_as_percent_of_their_mean_size": 18.2}, "r²SCAN-D4 against ωB97M-V": {"on_each_member's_sign": {"agree": 4, "disagree": 0}, "on_each_pair's_order": {"agree": 6, "disagree": 0}, "mean_difference": -24.2, "mean_absolute_difference_as_percent_of_the_mean_size": 7.6, "mean_absolute_difference_in_changes_between_members_as_percent_of_their_mean_size": 20.5}, "ωB97M(2) against ωB97M-V": {"on_each_member's_sign": {"agree": 4, "disagree": 0}, "on_each_pair's_order": {"agree": 6, "disagree": 0}, "mean_difference": 4.83, "mean_absolute_difference_as_percent_of_the_mean_size": 2.7, "mean_absolute_difference_in_changes_between_members_as_percent_of_their_mean_size": 16.8}, "CCSD(T) against ωB97M-V": {"on_each_member's_sign": {"agree": 4, "disagree": 0}, "on_each_pair's_order": {"agree": 6, "disagree": 0}, "mean_difference": 7.05, "mean_absolute_difference_as_percent_of_the_mean_size": 2.5, "mean_absolute_difference_in_changes_between_members_as_percent_of_their_mean_size": 20.3}}}]}